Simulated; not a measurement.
{"formula": "Mg3ZnTe4", "space_group": "P-43m", "property": "point defect", "of": {"defect": "Li on Mg's site"}, "method": {"name": "r²SCAN+rVV10 supercell at one k-point, searched from several starting structures in PBEsol, corrected for its size, and set against HSE06's band edges", "program": "VASP 6.6.1, with our DFT code for the band edges and the permittivity, and pydefect 0.10.1 for the correction", "known_error": "Twenty-four acceptors' levels were 0.26 eV from measured ones on average, and mostly too deep, and localised holes were up to 0.8 eV too deep; formation energies were 0.5 eV off for Schottky and Frenkel pairs, nearly all in halides, and a like calculation of neutral oxygen vacancies was 0.8 eV off."}, "notes": ["Charges from +3 to −1 were calculated, in a supercell of 48 atoms whose images lie 11.0 Å apart. There, at one k-point, VASP relaxed 14 defect structures with PBEsol, and then, with r²SCAN+rVV10, the best at each charge that the defect held. A relaxation stops, often at its first step in the second functional, once it is predicted to gain under 4 meV more in the first or 8 meV in the second, and that gain is counted. One that runs out of steps may have up to 50 meV left. The size correction (after Kumagai and Oba) uses a static permittivity of 8.0.", "The remaining notes are on the crystal's structure and ground state.", "The gap in r²SCAN+rVV10 is typically 20 to 30% too narrow, by our tests.", "With spin–orbit coupling a gap in r²SCAN+rVV10 is usually too narrow, so it needn't be nearer the real one than the gap without."], "caution": "Some of these results are doubtful; see the notes after them.", "values": {"host_band_gap_eV": 2.82, "stable_charges": [0, -1], "further_charges_may_be_stable": true, "transition_levels": [{"charges": "0/-1", "above_valence_band_eV": 0.56, "below_conduction_band_eV": 2.26, "kind": "hole localised at the defect"}], "formation_energy_with_fermi_level_at_valence_band_top_eV": {"+1": 1.33, "0": 1.03, "-1": 1.59}, "formation_energy_with_fermi_level_in_mid_gap_eV": 0.18, "growth_for_these_energies": {"favours_the_defect": "most", "chemical_potentials_from_elements_at_0_K_eV": {"Li": -1.72, "Mg": -1.97}, "in_equilibrium_with": ["the phases into which the crystal would decompose, in its place", "solid ZnTe from the Materials Project", "solid Li₂Te from the Materials Project", "solid MgTe₂ from the Materials Project"]}, "unpaired_electrons": {"0": 1, "-1": 0}, "capture_of_a_carrier": {"charge_before": 0, "captures": "electron", "zero_phonon_line_eV": 2.26, "relaxation_energy_eV": 0.4, "mean_phonon_energy_meV": 25, "huang_rhys_factor": 16.0, "classical_barrier_to_nonradiative_capture_eV": 2.17, "emission_peak_if_radiative_eV": 1.86, "emission_width_at_300_K_eV": 0.35}}, "structure": {"cell": {"a": 6.351}, "sites": [["Mg", "3c", 0, 0.5, 0.5], ["Zn", "1a", 0, 0, 0], ["Te", "4e", 0.242, 0.242, 0.242]], "relaxed_in": "r²SCAN+rVV10", "starting_structure": "a calculated one from the Alexandria database"}, "ground_state": {"method": "r²SCAN+rVV10", "program": "our DFT code", "energy_above_hull_meV_per_atom": 15, "magnetic_order": "none"}, "notes_on_the_results": {"notes": ["Aligned by the mean electrostatic potential, HSE06's valence-band top lies 0.27 eV below r²SCAN+rVV10's, and its conduction-band bottom 0.15 eV above r²SCAN+rVV10's, whose gap is 2.40 eV with the supercell's settings. These values leave out spin–orbit coupling, which narrows the ground state's gap by 0.26 eV. Unless it is said below, a deep level stays put while those edges move, so its depth changes by that edge's shift.", "At the level (0/−1) the hole is localised on a single Te (one with 1 Li, 2 Mg and 1 Zn neighbours). Its energy is taken from the orbital that it empties, in the distorted cell with that orbital filled, since r²SCAN would spread it out, and moves with the valence-band top from r²SCAN to HSE06. It isn't known whether the defect can turn positive, since no starting structure put a second hole into the first one's distortion.", "At a charge of −1, it has 4 Te at 2.71 Å, where Mg had 4 Te at 2.78 Å. At a charge of 0 the defect has the localised hole. 61% of its orbital is on one Te, with 13% in all on two more Te nearby. The first Te's bond to Zn, of 2.63 Å, lengthens by 0.07 Å, its bond to Li, of 2.71 Å, lengthens by 0.37 Å, and its 2 bonds to Mg, of 2.75 Å, lengthen by 0.09 Å. The Te moves 0.33 Å relative to those neighbours.", "At a charge of +1 it or the atoms near it can rearrange, but the best such structure that was found misses being stable by 0.31 eV where it comes nearest: it has 4 Te at 2.60 to 2.80 Å, where Mg had 4 Te at 2.78 Å, and lies 0.5 Å off the site, and 2 Te atoms have moved 0.9 Å off their sites.", "These energies put the crystal 15 meV per atom above its competing phases, which is within the functional's error, so the chemical potentials are those at which those phases coexist.", "At a charge of 0 the defect can capture an electron from the conduction-band bottom, which frees 2.26 eV. The atoms then move, by 4.5 amu^½ Å in mass-weighted distance, and give 0.40 eV to phonons, so the emission peaks at 1.86 eV. Of that relaxation, 0.09 eV is the correction for the cell's size, mostly for the ions' polarisation beyond it. The motion and its forces are only those within the cell. By the forces that set off that motion, the phonons' mean energy is 25 meV, and so the Huang–Rhys factor is 16. That makes the band 0.23 eV wide at half its height in the cold, and 0.35 eV at 300 K. The two states' parabolas cross 2.2 eV up, which is the classical barrier to capture without light. Any error in HSE06's gap passes into these energies. Stiff modes rule the phonons' mean energy, so the Huang–Rhys factor is a lower bound. In our tests in GaN, this method's emission peaks were 0.15 to 0.9 eV too low.", "With the Fermi level less than 1.23 eV below the conduction-band bottom its energy is below zero, so it would form until it had pushed the Fermi level back.", "Only the nearest neighbours are listed, so longer bonds may be left out. HSE06 often makes so wide a gap too narrow, by a few tenths of an eV or, in the widest, by over 2 eV, so levels may lie further from one edge or both than is given, and one just inside the true gap may be missed. The edges' error also passes into the formation energies of charged states, and of those with a shallow or localised carrier."]}, "run_times": {"this_property": ["Our DFT code, r²SCAN single point, 2 runs (8 atoms): 4 s (32 k-points) and 30 s (256 k-points) on 4 vCPUs (Intel Xeon).", "Our DFT code, r²SCAN single point with band energies, 3 runs (8 atoms): from 7 s (32 k-points, bands at 4 k-points) to 11 s (32 k-points, bands at 19 k-points) on 4 vCPUs (Intel Xeon), summing to 25 s.", "Our DFT code, HSE06 single point (8 atoms, 32 k-points): 23 s on 16 vCPUs (Intel Xeon).", "Our DFT code, r²SCAN DFPT Γ-point phonons, permittivity and Born charges with their ground state (8 atoms, 54 k-points, 96-point k-mesh for the field's response in a reduced basis): 14 min on 4 vCPUs (Intel Xeon).", "pydefect, finite-size charge corrections, 18 runs: 2 to 5 s each on 4 vCPUs (Intel Xeon), summing to 43 s.", "Its runs, timed or not, include those on the perfect crystal, and any on an element, but not those behind its hull of competing phases."]}}